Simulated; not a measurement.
{"formula": "MgIn2Ga6", "space_group": "P6/mmm", "property": "plasma frequency and Fermi velocity", "method": {"name": "r²SCAN", "program": "The DFT code and BoltzTraP2 26.3.1", "known_error": "In our tests on 28 metals, its plasma frequencies missed the measured ones by 13% in the median and were mostly too high, most of all in the magnets Fe and FeSn, at 1.7 and 2.6 times the measured."}, "notes": ["BoltzTraP2 interpolated the bands from 612 irreducible k-points. The sums over the Fermi surface are at 300 K, without spin–orbit coupling. The plasma frequency is Drude's, unscreened. All electrons are taken to have one mean free path λ, which isn't calculated. Correlations that make electrons heavier are left out."], "values": {"plasma_frequency_eV": 6.61, "rms_fermi_velocity_1e5_m_per_s": 10.3, "resistivity_times_mean_free_path_1e-16_ohm_m2": 12.4, "lowest_plasma_frequency_eV": 6.43, "highest_plasma_frequency_eV": 6.96, "resistivity_times_mean_free_path_along_best_axis_1e-16_ohm_m2": 11.7, "resistivity_times_mean_free_path_along_worst_axis_1e-16_ohm_m2": 12.8}, "structure": {"cell": {"a": 7.4, "c": 4.068}, "sites": [["Mg", "1a", 0, 0, 0], ["In", "2c", "1/3", "2/3", 0], ["Ga", "6k", 0.3327, 0, 0.5]], "relaxed_in": "r²SCAN", "starting_structure": "a calculated one from the Alexandria database"}, "ground_state": {"method": "r²SCAN", "program": "dft", "energy_above_hull_meV_per_atom": 107, "magnetic_order": "none"}, "notes_on_the_results": {"notes": ["The plasma frequency is 6.43 eV in the ab plane and 6.96 along c, with a root mean square of 6.61. On their own k-mesh, these sums have 0.34 states per eV and atom at the Fermi level.", "The resistivity times λ is 12.8 × 10⁻¹⁶ Ω m² in the ab plane and 11.7 along c, with a harmonic mean of 12.4."]}, "run_times": {"this_property": ["r²SCAN single point with band energies, 2 runs (9 atoms, 270 k-points): 13 s (bands at 108 k-points) and 16 s (bands at 56 k-points) on 4 vCPUs.", "r²SCAN single point with band energies, 5 runs (9 atoms, 270 k-points): from 9 s (bands at 252 k-points) to 17 s (bands at 612 k-points) on 16 vCPUs (AMD EPYC), summing to 63 s.", "BoltzTraP2, band interpolation and Boltzmann transport, 4 runs (9 atoms, 8 bands): from 15 s (56 irreducible k-points) to 28 s (252 irreducible k-points) on 4 vCPUs (Intel Xeon), summing to 79 s.", "Together these used 24 vCPU-minutes."]}}